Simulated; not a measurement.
{"formula": "Ga7AlP8", "space_group": "F-43m", "property": "point defect", "of": {"defect": "Si on Al's site"}, "method": {"name": "r²SCAN supercell at one k-point, searched from several starting structures in PBEsol, corrected for its size, and set against HSE06's band edges", "program": "VASP 6.6.1, with our DFT code for the band edges and the permittivity, and pydefect 0.10.1 for the correction", "known_error": "Twenty donors' levels were 0.15 eV from measured ones on average, but the seven deeper than 0.1 eV were 0.4 off and the worst 1.4; formation energies were 0.5 eV off for Schottky and Frenkel pairs, nearly all in halides, and a like calculation of neutral oxygen vacancies was 0.8 eV off."}, "notes": ["Charges from +1 to −1 were calculated, in a supercell of 64 atoms whose images lie 10.9 Å apart. There, at one mean-value k-point, away from Γ, VASP relaxed ten defect structures with PBEsol, and then, with r²SCAN, the best at each charge that the defect held. A relaxation stops, often at its first step in the second functional, once it is predicted to gain under 4 meV more in the first or 8 meV in the second, and that gain is counted. One that runs out of steps may have up to 50 meV left. The size correction (after Kumagai and Oba) uses a static permittivity of 11.2.", "A DX centre isn't ruled out, since the search has missed that deep state of charge −1 in other such donors. Only the nearest neighbours are listed, so longer bonds may be left out.", "The remaining notes are on the crystal's structure and ground state.", "The gap in r²SCAN is typically 20 to 30% too narrow, by our tests."], "structure": {"cell": {"a": 10.912}, "sites": [["Ga", "4a", 0, 0, 0], ["Ga", "24g", 0.0001, 0.25, 0.25], ["Al", "4b", 0.5, 0.5, 0.5], ["P", "16e", 0.375, 0.375, 0.375], ["P", "16e", 0.875, 0.875, 0.875]], "relaxed_in": "r²SCAN", "starting_structure": "an ordered model of a disordered alloy, made by putting other elements into a structure from the Materials Project or the Crystallography Open Database and relaxing it with the learned potential PET-OMat"}, "values": {"host_band_gap_eV": 2.27, "stable_charges": [1, 0], "transition_levels": [{"charges": "+1/0", "above_valence_band_eV": 2.23, "below_conduction_band_eV": 0.04, "kind": "shallow donor"}], "formation_energy_with_fermi_level_at_valence_band_top_eV": {"+1": -0.97, "0": 1.26, "-1": 3.74}, "formation_energy_with_fermi_level_in_mid_gap_eV": 0.16, "growth_for_these_energies": {"favours_the_defect": "most", "chemical_potentials_from_elements_at_0_K_eV": {"Si": 0.0, "Al": -1.13}, "in_equilibrium_with": ["solid GaP from the Materials Project", "solid SiP from the Materials Project"]}}, "ground_state": {"method": "r²SCAN", "program": "our DFT code", "energy_above_hull_meV_per_atom": 2, "magnetic_order": "none"}, "notes_on_the_results": {"notes": ["Aligned by the mean electrostatic potential, HSE06's valence-band top lies 0.26 eV below r²SCAN's, and its conduction-band bottom 0.14 eV above r²SCAN's, whose gap is 1.87 eV with the supercell's settings. Unless it is said below, a deep level stays put while those edges move, so its depth changes by that edge's shift.", "The level (+1/0) is shallow: no deeper state of its electron was found by a search that began in PBEsol, and a hydrogen-like model with a calculated band mass of 0.34 free-electron masses binds it by roughly 0.037 eV. No negative state was found to be stable in the gap (though the crossing (+1/−1) lies only 0.09 eV inside the conduction band).", "At a charge of +1, it has 4 P at 2.29 Å, where Al had 4 P at 2.36 Å.", "At a charge of −1 it or the atoms near it can rearrange, but the best such structure that was found misses being stable by 0.21 eV where it comes nearest: it has 3 P at 2.27 Å, where Al had 4 P at 2.36 Å, and lies 1.2 Å off the site.", "These energies put the crystal 2 meV per atom above its competing phases of other formulas, which is within the functional's error, so it is taken as level with them, which narrows the chemical potentials' range or fixes them.", "With the Fermi level less than 0.97 eV above the valence-band top its energy is below zero, so it would form until it had pushed the Fermi level back."]}, "run_times": {"this_property": ["Our DFT code, r²SCAN single point (16 atoms, 3×3×3 k-mesh): 6 s on 4 vCPUs (AMD EPYC).", "Our DFT code, HSE06 single point with band energies (16 atoms, 3×3×3 k-mesh, bands at 2 k-points): 29 s on 16 vCPUs (AMD EPYC).", "Our DFT code, r²SCAN single point with band energies (16 atoms, 4×4×4 k-mesh, bands at 4 k-points): 12 s on 4 vCPUs (AMD EPYC).", "Our DFT code, r²SCAN DFPT Γ-point phonons, permittivity and Born charges with their ground state (16 atoms, 4×4×4 k-mesh, 4×4×4 k-mesh for the density and further k-points of its own for the field's response): 49 s on 16 vCPUs (AMD EPYC).", "pydefect, finite-size charge corrections, 10 runs: 2 to 3 s each on 4 vCPUs, summing to 23 s.", "Its runs, timed or not, include those on the perfect crystal, and any on an element, but not those behind its hull of competing phases."]}}